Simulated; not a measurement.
{"formula": "TiPd3", "space_group": "P6_3/mmc", "property": "relaxed structure and ground state", "method": {"name": "vdW-DF3-opt2", "program": "VASP 6.6.1", "in_general": "The crystal is relaxed with density functional theory in VASP, a plane-wave PAW code, using vdW-DF3-opt2, a nonlocal van der Waals functional, with spin. DFT starts from a learned potential's guess (PET-MAD or PET-OMat) where that lies near the starting structure, and from the starting structure too where the guess goes far. A few collinear magnetic orders are tried wherever a moment survives, and the relaxation keeps the starting symmetry unless such an order lowers it. All this is at 0 K, for perfectly ordered crystals, without zero-point energy, spin–orbit coupling or a Hubbard U. VASP gives the energies, forces and stresses, and our own optimiser moves the atoms and the cell, with the stress corrected for the finite cutoff."}, "values": {"volume_Å3_per_atom": 14.75, "density_g_per_cm3": 10.33, "formation_energy_eV_per_atom": -0.67, "band_gap_eV": 0.0, "magnetic_order": "none"}, "structure": {"cell": {"a": 5.505, "c": 8.992}, "sites": [["Ti", "2a", 0, 0, 0], ["Ti", "2c", "1/3", "2/3", 0.25], ["Pd", "6g", 0.5, 0, 0], ["Pd", "6h", 0.8336, 0.6672, 0.25]], "relaxed_in": "vdW-DF3-opt2", "starting_structure": "a calculated one from the Materials Project", "before_relaxation": {"space_group": "P6_3/mmc", "cell": {"a": 5.514, "c": 8.99}, "sites": [["Ti", "2a", 0, 0, 0], ["Ti", "2c", "1/3", "2/3", 0.25], ["Pd", "6g", 0.5, 0, 0], ["Pd", "6h", 0.8335, 0.667, 0.25]]}}, "notes_on_the_results": {"notes": ["Relaxed TiPd₃: space group P6_3/mmc, 16 atoms in the primitive cell, 14.75 Å³ per atom, 10.33 g/cm³", "Neighbours: Ti1 has 12 Pd at 2.75 Å [cuboctahedron]. Ti2 has 12 Pd at 2.75 Å [anticuboctahedron]. Pd1 has 8 Pd at 2.75 Å and 4 Ti at 2.75 Å [cuboctahedron]. Pd2 has 8 Pd (6 at 2.75 and 2 at 2.76 Å) and 4 Ti at 2.75 Å [anticuboctahedron]. The shortest Ti–Ti distance is 3.89 Å.", "Formation energy: −0.670 eV per atom, from ω-Ti (space group P6/mmm; vdW-DF3-opt2 puts this form 12 meV per atom lower than hcp Ti) and fcc Pd (space group Fm-3m, ferromagnetic in vdW-DF3-opt2, unlike the real metal).", "Magnetism: no moments. No lower state came from starting with parallel spins.", "Band gap (vdW-DF3-opt2): none, so it is a metal. The density of states at the Fermi level, averaged over about 0.1 eV, is 0.34 per eV per atom."]}, "run_times": {"this_calculation": ["VASP, vdW-DF3-opt2 single point, 4 runs (16 atoms): from 91 s (144 k-points, light settings) to 3.5 min (144 k-points, spin-polarised, light settings) on 32 vCPUs (AMD EPYC), summing to 10 min.", "The learned potential PET-OMat, finite-difference Hessian to precondition DFT's relaxation, 2 runs (16 atoms): 9 s each on 4 vCPUs (AMD EPYC).", "VASP, vdW-DF3-opt2 relaxation, 2 runs (16 atoms, 3 steps): 5.6 min (144 k-points) and 11 min (245 k-points) on 32 vCPUs (AMD EPYC).", "VASP, vdW-DF3-opt2 single point with band energies (16 atoms, 245 k-points, bands at 64 k-points): 7.7 min on 32 vCPUs (AMD EPYC).", "Together these used 18 vCPU-hours."]}}